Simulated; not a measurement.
{"formula": "HgCr2S4", "space_group": "Fd-3m", "property": "formation and cohesive energy", "units": {"formation energy": "eV per atom", "cohesive energy": "eV per atom"}, "notes": ["These energies are for 0 K, without zero-point motion, and without spin–orbit coupling unless their method names it.", "The starting structure is a calculated one from the Materials Project, with 14 atoms in the primitive cell.", "The ground states with a U are in PBE+U (U = 2.8 eV on Cr).", "Each ground state has the lowest of a few collinear magnetic orders, which needn't be the real crystal's.", "A method without structure_from relaxed the crystal itself. Its time sums all of its runs on this crystal, with any search of magnetic orders. A method with structure_from starts from that ground state, whose runs its time leaves out, and so does one with relaxed_again_from, which then relaxes the crystal by its own method. Runs on elements and free atoms, which many crystals share, are mostly left out too. Machines differ, so like runs' times can differ severalfold. K-points are counted before symmetry."], "notes_on_several_methods": [{"methods": ["BLYP", "PBE", "PBEsol", "revPBE", "RPBE", "optB86b-vdW", "optB88-vdW", "PBE+D3", "rev-vdW-DF2", "revPBE+D3", "rVV10", "vdW-DF-cx", "vdW-DF2", "vdW-DF3-opt2", "OFR2", "revTPSS"], "note": "The ground state's runs didn't search the filling of the open d or f shell, so a state of lower energy, perhaps with a gap, may have been missed."}], "caution": "Some of these results are doubtful; see the notes after them.", "calculated": {"the local density approximation": [{"method": "LDA", "program": "our DFT code", "notes": ["Its PAW files were made for PBE, and in tests two programs' LDA formation energies typically differed by 0.01 eV per atom, and by 0.02 in oxides."], "values": {"formation energy": -0.546}, "magnetic_order": "antiferromagnetic", "vCPU_hours": 1.1, "longest_run": "Our DFT code, LDA single point with band energies (28 atoms, 216 k-points, bands at 46 k-points, spin-polarised): 2.3 min on 16 vCPUs (Intel Xeon)"}], "GGAs": [{"method": "BLYP", "program": "our DFT code", "values": {"formation energy": -0.556}, "magnetic_order": "ferromagnetic", "vCPU_hours": 1.5, "longest_run": "Our DFT code, BLYP relaxation (28 atoms, 216 k-points, spin-polarised, 4 steps): 3.6 min on 16 vCPUs (Intel Xeon)"}, {"method": "PBE", "program": "VASP 6.6.1", "values": {"formation energy": -0.578}, "magnetic_order": "ferromagnetic", "notes_on_the_results": {"notes": ["Its formation energy is from simple cubic Hg (space group Pm-3m, not its usual form), antiferromagnetic bcc Cr (space group Im-3m) and orthorhombic S₈ (space group Fddd)."]}}, {"method": "PBE", "program": "our DFT code", "values": {"formation energy": -0.582}, "magnetic_order": "ferromagnetic", "vCPU_hours": 0.44, "longest_run": "Our DFT code, PBE single point (28 atoms, 64 k-points, spin-polarised, light settings): 32 s on 4 vCPUs (Intel Xeon)"}, {"method": "PBEsol", "program": "our DFT code", "values": {"formation energy": -0.588}, "magnetic_order": "ferromagnetic, undecided", "vCPU_hours": 0.57, "longest_run": "Our DFT code, PBEsol single point (28 atoms, 64 k-points, spin-polarised, light settings): 29 s on 4 vCPUs (Intel Xeon)"}, {"method": "PBEsol", "program": "VASP 6.6.1", "values": {"formation energy": -0.583}, "magnetic_order": "ferromagnetic, undecided"}, {"method": "revPBE", "program": "our DFT code", "values": {"formation energy": -0.516}, "magnetic_order": "ferromagnetic", "vCPU_hours": 0.66, "longest_run": "Our DFT code, revPBE single point (28 atoms, 256 k-points, spin-polarised): 48 s on 16 vCPUs (AMD EPYC)"}, {"method": "RPBE", "program": "our DFT code", "values": {"formation energy": -0.506}, "magnetic_order": "ferromagnetic", "vCPU_hours": 0.75, "longest_run": "Our DFT code, RPBE single point (28 atoms, 64 k-points, spin-polarised, light settings): 37 s on 4 vCPUs (Intel Xeon)", "notes_on_the_results": {"notes": ["Its formation energy is from fcc Hg (space group Fm-3m, not its usual form), antiferromagnetic bcc Cr (space group Im-3m) and orthorhombic S₈ (space group Fddd)."]}}], "GGAs with dispersion forces": [{"method": "BEEF-vdW", "program": "VASP 6.6.1", "values": {"formation energy": -0.578}, "magnetic_order": "ferromagnetic", "notes_on_the_results": {"notes": ["Its formation energy is from fcc Hg (space group Fm-3m, not its usual form; BEEF-vdW hardly binds mercury, so this is a much expanded insulator, and not the metal), antiferromagnetic bcc Cr (space group Im-3m) and orthorhombic S₈ (space group Fddd)."]}}, {"method": "optB86b-vdW", "program": "VASP 6.6.1", "values": {"formation energy": -0.614}, "magnetic_order": "ferromagnetic"}, {"method": "optB88-vdW", "program": "VASP 6.6.1", "values": {"formation energy": -0.648}, "magnetic_order": "ferromagnetic"}, {"method": "PBE+D3", "program": "our DFT code", "caution": "Some of these results are doubtful; see the notes after them.", "values": {"formation energy": -0.677}, "magnetic_order": "ferromagnetic, undecided", "vCPU_hours": 0.67, "longest_run": "Our DFT code, PBE+D3 single point (28 atoms, 216 k-points, spin-polarised): 38 s on 16 vCPUs (AMD EPYC)"}, {"method": "rev-vdW-DF2", "program": "VASP 6.6.1", "values": {"formation energy": -0.612}, "magnetic_order": "ferromagnetic, undecided"}, {"method": "revPBE+D3", "program": "our DFT code", "caution": "Some of these results are doubtful; see the notes after them.", "values": {"formation energy": -0.757}, "magnetic_order": "ferromagnetic, undecided", "vCPU_hours": 0.56, "longest_run": "Our DFT code, revPBE+D3 single point (28 atoms, 216 k-points, spin-polarised): 32 s on 16 vCPUs (Intel Xeon)"}, {"method": "rVV10", "program": "VASP 6.6.1", "values": {"formation energy": -0.595}, "magnetic_order": "ferromagnetic, undecided"}, {"method": "vdW-DF-cx", "program": "VASP 6.6.1", "values": {"formation energy": -0.605}, "magnetic_order": "ferromagnetic"}, {"method": "vdW-DF2", "program": "VASP 6.6.1", "values": {"formation energy": -0.627}, "magnetic_order": "ferromagnetic, undecided", "notes_on_the_results": {"notes": ["Its formation energy is from fcc Hg (space group Fm-3m, not its usual form), antiferromagnetic bcc Cr (space group Im-3m) and orthorhombic S₈ (space group Fddd)."]}}, {"method": "vdW-DF3-opt2", "program": "VASP 6.6.1", "values": {"formation energy": -0.612}, "magnetic_order": "ferromagnetic, undecided"}], "meta-GGAs": [{"method": "LAK", "program": "VASP 6.6.1", "values": {"formation energy": -0.824}, "magnetic_order": "ferromagnetic", "notes_on_the_results": {"notes": ["Its formation energy is from fcc Hg (space group Fm-3m, not its usual form), antiferromagnetic bcc Cr (space group Im-3m) and orthorhombic S₈ (space group Fddd)."]}}, {"method": "MS2", "program": "VASP 6.6.1", "values": {"formation energy": -0.794}, "magnetic_order": "ferromagnetic"}, {"method": "OFR2", "program": "VASP 6.6.1", "notes": ["In our tests this functional took one or more elements, which it isn't run on, to energies that seem too low by over 0.1 eV per atom. A compound could do the same."], "values": {"formation energy": -0.719}, "magnetic_order": "ferromagnetic, undecided"}, {"method": "revTPSS", "program": "VASP 6.6.1", "notes": ["In our tests this functional took one or more elements, which it isn't run on, to energies that seem too low by over 0.1 eV per atom. A compound could do the same."], "values": {"formation energy": -0.596}, "magnetic_order": "ferromagnetic"}, {"method": "r²SCAN", "program": "our DFT code", "values": {"formation energy": -0.853, "cohesive energy": 3.6}, "magnetic_order": "ferromagnetic", "vCPU_hours": 0.41, "longest_run": "Our DFT code, r²SCAN single point (28 atoms, 108 k-points, spin-polarised): 88 s on 4 vCPUs (Intel Xeon 6975P-C)"}, {"method": "r²SCAN", "program": "VASP 6.6.1", "values": {"formation energy": -0.862, "cohesive energy": 3.59}, "magnetic_order": "ferromagnetic"}, {"method": "r²SCAN", "program": "ABINIT 10.8.3", "values": {"formation energy": -0.86}, "magnetic_order": "ferromagnetic"}, {"method": "r²SCAN+D3", "program": "our DFT code", "caution": "Some of these results are doubtful; see the notes after them.", "values": {"formation energy": -0.894}, "magnetic_order": "ferromagnetic", "vCPU_hours": 0.44, "longest_run": "Our DFT code, r²SCAN+D3 single point (28 atoms, 32 k-points, spin-polarised, light settings): 31 s on 4 vCPUs (Intel Xeon)"}, {"method": "r²SCAN+D4", "program": "our DFT code", "values": {"formation energy": -0.886}, "magnetic_order": "ferromagnetic", "vCPU_hours": 0.36, "longest_run": "Our DFT code, r²SCAN+D4 single point (28 atoms, 32 k-points, spin-polarised, light settings): 30 s on 4 vCPUs (Intel Xeon)"}, {"method": "r²SCAN+rVV10", "program": "our DFT code", "values": {"formation energy": -0.862, "cohesive energy": 3.8}, "magnetic_order": "ferromagnetic", "vCPU_hours": 0.57, "longest_run": "Our DFT code, r²SCAN+rVV10 single point (28 atoms, 32 k-points, spin-polarised, light settings): 32 s on 16 vCPUs (Intel Xeon)"}, {"method": "SCAN", "program": "VASP 6.6.1", "values": {"formation energy": -0.866}, "magnetic_order": "ferromagnetic"}, {"method": "r²SCAN+rVV10, corrected for spin–orbit coupling", "program": "our DFT code", "structure_from": "r²SCAN+rVV10", "spin_orbit_shift_from": {"formation energy": "r²SCAN+rVV10+SOC in our DFT code"}, "values": {"formation energy": -0.868}, "vCPU_hours": 0.69, "longest_run": "Our DFT code, r²SCAN+rVV10+SOC single point with band energies (14 atoms, 4×4×4 k-mesh, with a search for the band edges over many further k-points): 1.8 min on 16 vCPUs (AMD EPYC)"}, {"method": "r²SCAN, corrected for spin–orbit coupling", "program": "our DFT code", "structure_from": "r²SCAN", "spin_orbit_shift_from": {"formation energy": "r²SCAN+SOC in our DFT code"}, "values": {"formation energy": -0.86}, "vCPU_hours": 0.74, "longest_run": "Our DFT code, r²SCAN+SOC single point with band energies (14 atoms, 4×4×4 k-mesh, with a search for the band edges over many further k-points): 8.0 min on 4 vCPUs (Intel Xeon 6975P-C)"}], "functionals with a Hubbard U": [{"method": "PBE+U", "program": "our DFT code", "is_fitted_to_such_measurements": true, "notes": ["The reference energies of O₂, F₂, Cl₂ and each metal with a U, and most values of U, were fitted to measured formation enthalpies, which may have included this crystal's."], "values": {"formation energy": -0.635}, "magnetic_order": "ferromagnetic", "vCPU_hours": 0.82, "longest_run": "Our DFT code, PBE+U relaxation (28 atoms, 64 k-points, spin-polarised, 4 steps): 73 s on 16 vCPUs (Intel Xeon)"}], "hybrid functionals": [{"method": "B3LYP", "program": "our DFT code", "values": {"formation energy": -0.824}, "magnetic_order": "ferromagnetic", "vCPU_hours": 9.1, "longest_run": "Our DFT code, B3LYP relaxation (14 atoms, 4×4×4 k-mesh, spin-polarised, 5 steps): 12 min on 16 vCPUs (Intel Xeon)"}, {"method": "HSE06", "program": "our DFT code", "values": {"formation energy": -0.865}, "magnetic_order": "ferromagnetic", "vCPU_hours": 5.4, "longest_run": "Our DFT code, HSE06 single point (28 atoms, 32 k-points, spin-polarised): 3.5 min on 32 vCPUs (AMD EPYC)"}, {"method": "HSE06+D3", "program": "our DFT code", "caution": "Some of these results are doubtful; see the notes after them.", "values": {"formation energy": -0.983}, "magnetic_order": "ferromagnetic", "vCPU_hours": 6.2, "longest_run": "Our DFT code, HSE06+D3 single point (28 atoms, 32 k-points, spin-polarised): 3.5 min on 32 vCPUs (AMD EPYC)"}, {"method": "HSEsol", "program": "our DFT code", "values": {"formation energy": -0.898}, "magnetic_order": "ferromagnetic", "vCPU_hours": 14, "longest_run": "Our DFT code, HSEsol relaxation (28 atoms, 32 k-points, spin-polarised, 5 steps): 11 min on 32 vCPUs (AMD EPYC)"}, {"method": "PBE0", "program": "our DFT code", "values": {"formation energy": -0.87}, "magnetic_order": "ferromagnetic", "vCPU_hours": 8.2, "longest_run": "Our DFT code, PBE0 relaxation (14 atoms, 4×4×4 k-mesh, spin-polarised, 4 steps): 5.8 min on 16 vCPUs (Intel Xeon)"}, {"method": "r²SCAN0", "program": "our DFT code", "values": {"formation energy": -0.982}, "magnetic_order": "ferromagnetic", "vCPU_hours": 6.8, "longest_run": "Our DFT code, r²SCAN0 single point (28 atoms, 32 k-points, spin-polarised): 4.0 min on 32 vCPUs (AMD EPYC)"}, {"method": "r²SCANh", "program": "our DFT code", "values": {"formation energy": -0.916}, "magnetic_order": "ferromagnetic", "vCPU_hours": 6.4, "longest_run": "Our DFT code, r²SCANh single point (28 atoms, 32 k-points, spin-polarised): 5.3 min on 32 vCPUs (AMD EPYC)"}, {"method": "HSE06, corrected for spin–orbit coupling", "program": "our DFT code", "structure_from": "HSE06", "spin_orbit_shift_from": {"formation energy": "r²SCAN+SOC in our DFT code"}, "values": {"formation energy": -0.872}, "vCPU_hours": 0.68, "longest_run": "Our DFT code, r²SCAN+SOC single point with band energies (14 atoms, 4×4×4 k-mesh, with a search for the band edges over many further k-points): 1.9 min on 16 vCPUs (AMD EPYC)"}]}, "without_a_value": [{"methods": ["AM05 in VASP"], "why": "It ran, and gave no value of this that we count. Its report says: Elemental S couldn't be calculated in AM05, so there is no formation energy."}, {"methods": ["r²SCAN-L in VASP"], "why": "It gave no result. The electrons settled in another state when the bands were calculated."}], "notes_on_the_results": {"notes_on_several_methods": [{"methods": ["PBE+D3", "revPBE+D3", "r²SCAN+D3", "HSE06+D3"], "note": "D3's coefficients change steeply with this crystal's size, which may have given it a false cell, energy, modulus or magnetic order."}]}}